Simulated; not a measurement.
{"formula": "Al2VBr8", "space_group": "C2/m", "property": "relaxed structure and formation energy", "method": {"name": "r²SCAN+U+rVV10 (U = 1 eV on V)", "program": "dft", "known_error": "On oxides and halides with a U in our tests, it missed measured formation enthalpies by 0.03 eV per atom and volumes by 2% on average. Its competing phases and elements may have used any of our builds. Put on one zero, their energies agreed within 0.13 meV per atom in nine of ten, but about one magnetic run in fifty ended in another state."}, "notes": ["A learned potential took the relaxation's first steps, and DFT finished it. No distortion of lower symmetry was looked for, except any that an order of spins or orbitals brings, so the crystal may be unstable against one.", "The hull is built from a list of measured and predicted phases of these elements, in the same method. Most of those were relaxed by a learned potential and then loosely by DFT, which in a few left the potential's cell as it was.", "The energies of the metals with a U, and of O₂, F₂ and Cl₂, each have a shift that is fitted to measured formation enthalpies.", "A label such as Br1 counts that element's sites, in the structure's order.", "The formation energy is relative to fcc Al, V's fitted energy and solid Br₂.", "Its gap is called direct or indirect in the zone of the magnetic cell, which is twice as large as the crystal's primitive cell and folds its bands.", "In our tests on five chlorides and bromides, the gap in r²SCAN with a U was up to 1.5 eV too narrow.", "r²SCAN+U+rVV10 can choose the wrong magnetic order, or give one to a crystal that really has none."], "caution": "Some of these results are doubtful; see the notes after them.", "values": {"formation_energy_eV_per_atom": -1.229, "energy_above_hull_meV_per_atom": 7, "band_gap_eV": 3.18, "gap_is_direct": false, "least_direct_gap_eV": 3.2, "density_g_per_cm3": 3.72, "volume_Å3_per_atom": 30.23, "magnetic_order": "antiferromagnetic", "kind_of_order_is_decided_in_this_method": true, "net_moment_μB_per_formula_unit": 0.0, "dimensions_of_bonding": 1, "is_polar": false, "nearest_neighbours_Å": {"Al–Br": 2.26, "V–Br": 2.65}, "neighbours": {"Al": "4 Br (1 at 2.26, 1 at 2.33 and 2 at 2.34 Å) [AlBr₄ tetrahedron, angles 101 to 113°]", "V": "6 Br (4 at 2.65 and 2 at 2.68 Å) [VBr₆ octahedron, angles 86 to 94°]", "Br1": "1 Al at 2.33 Å and 1 V at 2.68 Å (Al–Br–V 124°)", "Br2": "1 Al at 2.26 Å", "Br3": "1 Al at 2.34 Å and 1 V at 2.65 Å (Al–Br–V 86°)"}, "shortest_distances_of_other_pairs_Å": {"Al–V": 3.4}, "lowest_mixture_of_other_formulas": [{"formula": "AlBr3", "space_group": "C2/m", "share_of_atoms": 0.727, "formation_energy_eV_per_atom": -1.246, "structure_is_by_analogy": true}, {"formula": "VBr2", "space_group": "P-3m1", "share_of_atoms": 0.273, "formation_energy_eV_per_atom": -1.209, "structure_is_from": "the Materials Project"}], "energy_above_that_mixture_meV_per_atom": 6}, "structure": {"cell": {"a": 13.254, "b": 8.034, "c": 6.258, "beta": 93.37}, "sites": [["Al", "4i", 0.1754, 0, 0.6249], ["V", "2a", 0, 0, 0], ["Br", "4i", 0.1708, 0, 0.252], ["Br", "4i", 0.3406, 0, 0.7366], ["Br", "8j", 0.0857, 0.2244, 0.7585]], "relaxed_in": "r²SCAN+U+rVV10 (U = 1 eV on V)", "before_relaxation": {"source": "a calculated one from the Open Quantum Materials Database", "space_group": "C2/m", "cell": {"a": 12.427, "b": 10.279, "c": 6.295, "beta": 95.36}, "sites": [["Al", "4i", 0.1891, 0, 0.6413], ["V", "2a", 0, 0, 0], ["Br", "4i", 0.1796, 0, 0.2647], ["Br", "4i", 0.3677, 0, 0.7546], ["Br", "8j", 0.0931, 0.176, 0.7728]]}}, "notes_on_the_results": {"notes": ["The lowest orders that were compared lie within 1 meV per magnetic atom of each other, so in this method the crystal would order only below about 10 K, if at all, unless other pairs of spins couple more strongly.", "The crystal's relaxation moved far from the starting structure.", "Through its 4 Br, Al shares an edge with 1 V, and a corner with 1 V. Through its 6 Br, V shares edges with 2 Al, and corners with 2 Al.", "The strongest bonds, judged by their lengths, form chains, and the shortest contact between those is Br–Br at 3.92 Å.", "The crystal lies 7 meV per atom above another structure of this formula, one built by analogy with a form of Al₂VCl₈, in space group C2/c. That structure has a formation energy of −1.236 eV per atom and 29.9 Å³ per atom, and is listed with 22 atoms in its primitive cell. On its own mesh of k-points, that structure's gap is 3.3 eV in r²SCAN+U+rVV10 (a full calculation may find another magnetic order, and a gap that differs by about 1 eV).", "The AlBr₃ in the mixture lies 26 meV per atom below a measured form, which is in space group P2_1/c (COD 1557154).", "Occupations of the d shells' natural orbitals, out of 1 for each spin, with U = 1 eV on V: V, majority 0.99 × 2, 0.98, 0.18, 0.16 and minority 0.14, 0.12, 0.03 × 2, 0.02."]}, "run_times": {"relaxation_and_ground_state": ["The learned potential PET-OMat, first guess at the structure, which DFT may not use (11 atoms): 11 s on 4 vCPUs (AMD EPYC).", "r²SCAN+U+rVV10 single point, 6 runs (11 atoms): from 14 s (30 k-points, light settings) to 19 s (48 k-points, spin-polarised, light settings) on 4 vCPUs (Intel Xeon), summing to 97 s.", "r²SCAN+U+rVV10 single point, 9 runs (spin-polarised, light settings): from 8 s (22 atoms, 15 k-points) to 17 s (22 atoms, 32 k-points) on 16 vCPUs (Intel Xeon), summing to 1.8 min.", "r²SCAN+U+rVV10 relaxation, 5 runs (spin-polarised): from 6 s (11 atoms, 30 k-points, 2 steps) to 29 s (22 atoms, 72 k-points, 2 steps) on 16 vCPUs, summing to 94 s.", "r²SCAN+U+rVV10 single point with band energies, 2 runs (22 atoms, 72 k-points, spin-polarised): 23 s (bands at 10 k-points) and 40 s (bands at 47 k-points) on 16 vCPUs (Intel Xeon).", "Together these used 78 vCPU-minutes."]}}